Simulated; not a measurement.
{"material": "amorphous SiO₂/largely crystalline HfO₂ with an oxide layer of 50% C and 50% Dy", "family": "dipole layers between amorphous silica and largely crystalline hafnia", "design": {"dopant": "Dy", "codopant": "C", "share": 50}, "added_cations_1e14_per_cm2": {"C": 3.63, "Dy": 3.63}, "method": "Learned potentials made this structure. NEP89 quenched the two films, and PET-MAD relaxed them, and then, with every mass set to 25 u, melted the middle of the stack at 5000 K, held it at 3200 K for 4.5 ps, cooled it to 1400 K in 9 ps and then to 100 K, and relaxed it. r²SCAN in our DFT code at 500 eV (PAW, Γ point, dipole correction) then relaxed it for up to 12 steps, towards 0.12 eV/Å. Atoms tagged 0 stayed where the potentials put them, and those tagged 2 moved as one body. The undoped stacks' and crystalline oxides' values were calculated beforehand in our DFT code, with the same PAW files. A threshold shift is the vacuum step of a blank, which is the same stack with a layer of HfO₂, less this stack's. The learned potential is poor for open 4f shells, so it melted Y in place of Dy, and only the DFT relaxation tells the two apart. There Dy is trivalent, with its 4f electrons held in the core, so their levels are left out of the gap. In trials with C alone, no chain of bonds joined the silica to the hafnia in 12 of 16 cells. The shift of such a cell is that of two separate faces with the oxide between them, and not of a bonded gate stack. About half of the carbon was free CO₂.", "check_against_measurements": "This method missed its check: for six elements, differences between mean shifts were 0.32 V off, where 0.25 was allowed and predicting no change gives 0.44. That supports a large change's direction, and not its size. The other quantities are unchecked. No measured shift was compared for C. Measured with Dy alone, in other stacks: about −0.25 V from a 1 nm cap, of which an unknown share reached the interface (Van Elshocht et al., Journal of Vacuum Science and Technology B 27, 209, 2009).", "limits": "There is no silicon channel, gate metal or fixed charge, and the layer was put at the interface by hand. The potentials have no explicit long-range electrostatics. PET-MAD's energies favour large dipoles more than r²SCAN's do, so it probably exaggerates differences between layers. The slab's free faces can set its gap. The melt's height is fixed by an assumed volume for each oxide, which the added thickness mostly repeats.", "note": "This is one small glass. Its step scatters from glass to glass by 0.6 to 1.2 V, depending on the layer, so only the mean of many is a prediction. A state's shares are as our DFT code divides it among the atoms, and another division would give other shares.", "caution": "Some of these results are doubtful; see the notes after them.", "zero_of_the_shifts": "The blank only adds HfO₂ to HfO₂, which should shift nothing, yet its vacuum step lies 0.26 ± 0.05 V from that of the stack with no layer, for an unknown cause. So the zero of these shifts is unsure by about that much, and those from the blank were mostly more negative than the measured ones.", "threshold_shift_of_all_cells_V": {"mean": -0.302, "standard_error": 0.087, "cells": 124, "mean_from_the_stack_with_no_layer": -0.033}, "r2SCAN": {"vacuum_step_hafnia_less_silica_eV": -2.153, "slab_gap_eV": 3.809, "highest_filled_state_shares": {"O": 0.96, "Si": 0.02, "Hf": 0.01, "C": 0.0, "Dy": 0.01}, "lowest_empty_state_shares": {"O": 0.39, "Si": 0.0, "Hf": 0.61, "C": 0.0, "Dy": 0.0}, "threshold_shift_V": 0.464, "largest_force_left_eV_per_angstrom": 0.093, "dopants": {"C": {"effective_coordination_number": 2.7, "oxygen_bond_angstrom": 1.25, "share_of_its_oxygens_on_Si": 0.09, "share_of_its_oxygens_on_Hf": 0.45}, "Dy": {"effective_coordination_number": 4.71, "oxygen_bond_angstrom": 2.216, "share_of_its_oxygens_on_Si": 0.35, "share_of_its_oxygens_on_Hf": 0.57}}, "Si_O_Si_bridges": 44, "oxygens_on_one_Si": 8, "O_O_bonds": 0}, "structure_from_the_learned_potentials": {"cell_angstrom": [10.5, 10.5, 30.0], "elements": "O O O O O O O O O Si O O Si Si O Si Si Si O O O O O O O Si O O O O O Si O O O O O O O O O O Si Si Si O Si O O O Si O O O Si Si O O Si Si Si O Si O Si Si O O Si O Si Si O Hf O O O O O O O Hf Hf O O O Hf Hf O Hf O O O Hf Hf O Hf O O O Hf O O O O O O Hf O O O O Hf O O Hf O Hf Hf O O O O Hf O Hf O O O O O Hf O Hf Hf O Hf Hf O Hf O Hf O O O O O O C O O Dy C O Dy O O O C O O Dy Dy C O O", "tags": "1001000100101011101011011101100011011110001100100000001011101111101100002221211212211121211222111111121212112122211111221221121112222212212221221111111111111111111111", "positions_angstrom": [[4.487, 3.028, 8.431], [7.977, 2.748, 6.995], [0.426, 9.484, 7.578], [7.341, 8.589, 13.264], [2.584, 2.646, 5.868], [4.185, 0.449, 6.329], [9.515, 9.741, 5.391], [1.703, 6.053, 9.978], [2.039, 4.202, 7.894], [7.746, 1.691, 8.191], [10.122, 9.302, 12.519], [6.371, 1.012, 7.734], [3.298, 2.022, 9.016], [0.568, 9.525, 5.951], [2.239, 10.248, 12.776], [5.069, 4.317, 9.284], [1.756, 6.247, 11.582], [9.56, 9.828, 8.365], [6.414, 10.158, 10.348], [1.297, 8.131, 5.454], [8.545, 5.829, 10.433], [4.146, 0.856, 9.73], [8.597, 4.931, 5.754], [0.593, 4.468, 14.597], [7.389, 2.075, 9.748], [3.22, 3.552, 11.425], [0.085, 3.268, 6.366], [9.351, 4.215, 12.56], [8.334, 6.633, 12.993], [8.351, 9.051, 7.61], [9.152, 0.88, 8.195], [5.559, 10.349, 6.987], [1.786, 0.358, 19.01], [0.206, 6.35, 12.006], [2.138, 6.81, 7.629], [2.485, 2.956, 10.078], [9.761, 9.432, 9.901], [6.251, 1.333, 12.29], [2.522, 4.883, 12.061], [9.245, 4.48, 8.338], [2.243, 1.184, 8.02], [7.773, 6.522, 7.705], [9.228, 5.708, 11.931], [3.299, 9.03, 12.2], [9.147, 3.828, 6.829], [1.614, 5.299, 5.571], [10.083, 3.412, 13.85], [8.038, 7.598, 5.368], [1.598, 0.23, 5.618], [6.657, 4.666, 8.964], [1.607, 3.85, 6.376], [4.051, 5.562, 8.888], [10.165, 6.702, 6.734], [6.602, 9.758, 5.847], [7.124, 1.014, 10.991], [1.216, 6.734, 6.294], [2.941, 2.255, 12.392], [4.436, 9.089, 13.303], [4.931, 9.936, 9.732], [2.69, 1.112, 6.451], [0.463, 5.694, 15.673], [2.392, 7.642, 12.193], [9.942, 10.282, 11.284], [3.946, 9.061, 10.697], [1.598, 1.295, 12.41], [8.066, 5.465, 8.885], [4.728, 3.956, 10.881], [8.604, 0.649, 11.52], [8.619, 6.443, 6.332], [5.19, 9.317, 8.219], [2.451, 5.576, 8.642], [8.099, 9.102, 5.998], [5.668, 3.891, 22.815], [4.198, 7.392, 24.202], [2.902, 2.145, 24.577], [7.081, 5.627, 20.903], [5.345, 9.141, 24.628], [7.194, 7.381, 18.958], [9.37, 5.727, 16.183], [8.197, 3.893, 22.625], [7.31, 3.797, 18.975], [6.784, 5.641, 23.105], [1.534, 2.145, 23.102], [1.777, 2.105, 20.982], [9.705, 5.715, 20.389], [9.712, 0.408, 18.999], [1.535, 9.143, 23.1], [0.803, 5.448, 18.959], [0.096, 2.141, 24.629], [3.003, 0.309, 20.547], [4.936, 0.898, 17.716], [2.903, 9.146, 24.574], [2.901, 5.648, 24.576], [4.198, 0.392, 24.205], [8.598, 3.93, 20.509], [4.302, 1.853, 20.408], [3.145, 3.666, 20.52], [4.17, 9.292, 20.06], [1.865, 3.69, 19.027], [7.02, 0.521, 19.105], [8.122, 7.317, 16.959], [2.948, 7.393, 22.617], [1.763, 9.137, 20.993], [5.343, 5.641, 24.627], [4.077, 4.536, 14.527], [8.152, 5.644, 24.581], [7.059, 2.216, 21.002], [5.939, 2.244, 19.253], [0.418, 3.894, 22.815], [7.11, 9.117, 20.95], [0.419, 7.394, 22.814], [0.096, 9.143, 24.628], [9.449, 7.393, 24.207], [0.418, 9.759, 16.958], [9.615, 2.206, 20.7], [6.088, 5.609, 19.043], [0.718, 0.825, 11.109], [0.404, 9.201, 19.034], [4.197, 3.891, 24.205], [8.198, 0.393, 22.623], [6.931, 5.642, 17.154], [8.154, 2.145, 24.582], [8.199, 7.392, 22.623], [0.48, 2.034, 19.123], [2.175, 5.573, 20.801], [6.785, 2.144, 23.107], [9.56, 7.728, 18.395], [9.848, 3.8, 18.618], [4.552, 6.841, 19.292], [2.948, 0.394, 22.619], [5.67, 0.394, 22.815], [9.45, 0.392, 24.206], [0.419, 0.393, 22.811], [1.533, 5.645, 23.101], [3.057, 7.521, 20.418], [5.344, 2.142, 24.632], [6.786, 9.143, 23.105], [8.402, 0.374, 20.535], [5.672, 7.392, 22.814], [9.448, 3.892, 24.209], [8.153, 9.146, 24.58], [8.488, 7.464, 20.497], [2.945, 3.894, 22.621], [0.095, 5.644, 24.63], [8.964, 2.988, 14.924], [6.384, 2.408, 17.077], [1.026, 7.034, 15.038], [1.61, 7.434, 19.049], [3.903, 4.075, 15.575], [9.648, 9.087, 20.678], [0.541, 1.553, 17.045], [8.34, 3.842, 16.792], [0.7, 0.44, 16.431], [5.552, 0.99, 15.559], [6.054, 10.319, 13.767], [1.121, 0.406, 15.241], [0.505, 2.167, 13.271], [6.823, 8.745, 16.752], [5.614, 1.406, 16.73], [4.782, 4.088, 19.436], [8.842, 7.941, 14.767], [0.656, 8.92, 14.282], [5.93, 9.188, 18.711], [8.18, 7.768, 13.672], [3.76, 3.617, 16.631], [1.232, 5.415, 17.073]]}, "structure_after_r2SCAN": {"cell_angstrom": [10.5, 10.5, 30.0], "elements": "O O O O O O O O O Si O O Si Si O Si Si Si O O O O O O O Si O O O O O Si O O O O O O O O O O Si Si Si O Si O O O Si O O O Si Si O O Si Si Si O Si O Si Si O O Si O Si Si O Hf O O O O O O O Hf Hf O O O Hf Hf O Hf O O O Hf Hf O Hf O O O Hf O O O O O O Hf O O O O Hf O O Hf O Hf Hf O O O O Hf O Hf O O O O O Hf O Hf Hf O Hf Hf O Hf O Hf O O O O O O C O O Dy C O Dy O O O C O O Dy Dy C O O", "tags": "1001000100101011101011011101100011011110001100100000001011101111101100002221211212211121211222111111121212112122211111221221121112222212212221221111111111111111111111", "positions_angstrom": [[4.49, 3.007, 8.423], [7.977, 2.748, 6.995], [0.426, 9.484, 7.578], [7.579, 8.292, 13.175], [2.584, 2.646, 5.868], [4.185, 0.449, 6.329], [9.515, 9.741, 5.391], [1.699, 5.985, 9.993], [2.039, 4.202, 7.894], [7.746, 1.691, 8.191], [10.214, 9.232, 12.48], [6.371, 1.012, 7.734], [3.313, 1.992, 9.01], [0.568, 9.525, 5.951], [2.402, 10.071, 12.567], [5.069, 4.308, 9.268], [1.79, 6.118, 11.593], [9.56, 9.828, 8.365], [6.425, 10.143, 10.391], [1.297, 8.131, 5.454], [8.59, 5.787, 10.42], [4.144, 0.816, 9.746], [8.597, 4.931, 5.754], [0.792, 4.088, 14.32], [7.409, 2.076, 9.75], [3.265, 3.455, 11.41], [0.085, 3.268, 6.366], [9.533, 3.95, 12.308], [8.381, 6.239, 13.022], [8.351, 9.051, 7.61], [9.152, 0.88, 8.195], [5.559, 10.349, 6.987], [2.217, -0.158, 18.68], [0.241, 6.243, 12.041], [2.138, 6.81, 7.629], [2.49, 2.917, 10.066], [9.724, 9.344, 9.875], [6.352, 1.324, 12.297], [2.554, 4.766, 12.067], [9.245, 4.48, 8.338], [2.243, 1.184, 8.02], [7.773, 6.522, 7.705], [9.312, 5.492, 11.86], [3.432, 8.859, 12.081], [9.147, 3.828, 6.829], [1.614, 5.299, 5.571], [10.212, 3.1, 13.588], [8.038, 7.598, 5.368], [1.598, 0.23, 5.618], [6.657, 4.666, 8.964], [1.607, 3.85, 6.376], [4.051, 5.562, 8.888], [10.165, 6.702, 6.734], [6.602, 9.758, 5.847], [7.191, 1.011, 10.981], [1.216, 6.734, 6.294], [3.027, 2.109, 12.313], [4.612, 8.89, 13.133], [4.959, 9.912, 9.719], [2.69, 1.112, 6.451], [0.769, 5.286, 15.417], [2.454, 7.511, 12.188], [10.004, 10.192, 11.236], [4.011, 8.905, 10.57], [1.738, 1.075, 12.242], [8.066, 5.465, 8.885], [4.75, 3.909, 10.857], [8.671, 0.583, 11.487], [8.619, 6.443, 6.332], [5.19, 9.317, 8.219], [2.451, 5.576, 8.642], [8.099, 9.102, 5.998], [6.187, 3.355, 22.52], [4.717, 6.855, 23.907], [3.422, 1.608, 24.282], [7.551, 5.09, 20.625], [5.864, 8.605, 24.333], [7.624, 6.852, 18.698], [9.704, 5.276, 15.988], [8.717, 3.356, 22.33], [7.728, 3.282, 18.698], [7.304, 5.105, 22.81], [2.053, 1.608, 22.807], [2.226, 1.574, 20.68], [10.156, 5.22, 20.066], [10.151, -0.098, 18.693], [2.054, 8.607, 22.805], [1.242, 4.915, 18.648], [0.615, 1.605, 24.334], [3.428, -0.214, 20.234], [5.289, 0.38, 17.566], [3.422, 8.61, 24.28], [3.421, 5.111, 24.281], [4.717, -0.145, 23.91], [9.054, 3.418, 20.202], [4.742, 1.331, 20.162], [3.581, 3.136, 20.223], [4.577, 8.761, 19.762], [2.31, 3.172, 18.72], [7.471, 0.005, 18.826], [8.448, 6.854, 16.685], [3.467, 6.857, 22.322], [2.22, 8.626, 20.713], [5.862, 5.104, 24.332], [4.43, 4.136, 14.207], [8.672, 5.108, 24.286], [7.538, 1.692, 20.717], [6.367, 1.718, 19.009], [0.937, 3.358, 22.52], [7.582, 8.595, 20.66], [0.938, 6.857, 22.52], [0.616, 8.607, 24.333], [9.968, 6.856, 23.912], [0.803, 9.326, 16.594], [10.074, 1.692, 20.403], [6.508, 5.094, 18.775], [0.831, 0.643, 10.941], [0.822, 8.693, 18.665], [4.716, 3.354, 23.91], [8.717, -0.143, 22.328], [7.256, 5.149, 16.879], [8.673, 1.608, 24.287], [8.719, 6.856, 22.328], [0.917, 1.526, 18.822], [2.622, 5.043, 20.522], [7.304, 1.607, 22.812], [9.941, 7.306, 18.055], [10.272, 3.297, 18.343], [4.979, 6.315, 19.046], [3.467, -0.143, 22.324], [6.189, -0.143, 22.52], [9.97, -0.145, 23.911], [0.938, -0.143, 22.516], [2.052, 5.108, 22.806], [3.468, 7.003, 20.126], [5.864, 1.606, 24.337], [7.305, 8.606, 22.81], [8.868, -0.143, 20.235], [6.191, 6.856, 22.519], [9.967, 3.356, 23.914], [8.673, 8.609, 24.285], [8.96, 6.957, 20.198], [3.464, 3.357, 22.326], [0.614, 5.107, 24.335], [9.078, 2.656, 14.623], [6.684, 1.903, 16.835], [1.291, 6.656, 14.828], [2.021, 6.915, 18.755], [4.206, 3.561, 15.189], [10.124, 8.57, 20.361], [0.908, 1.117, 16.754], [8.651, 3.392, 16.545], [1.125, 0.025, 16.122], [5.732, 0.496, 15.378], [6.296, 10.07, 13.508], [1.622, 0.024, 14.97], [0.589, 1.812, 13.12], [7.115, 8.238, 16.513], [5.891, 0.905, 16.538], [5.213, 3.562, 19.165], [9.117, 7.609, 14.634], [0.91, 8.567, 14.06], [6.349, 8.672, 18.483], [8.361, 7.436, 13.6], [4.004, 2.994, 16.183], [1.61, 4.922, 16.757]]}, "notes_on_the_results": {"known_limit": "Where our DFT code holds a lanthanide's 4f shell in the core, it uses pslibrary's PAW files with an added f projector. That projector was set by agreement with VASP, so a repeat in VASP isn't wholly independent. "}, "run_times": ["melt and quench of 2 cells with the learned potential PET-MAD, 64 runs (166 atoms): 3,417 to 6,874 s each on 4 vCPUs (AMD EPYC, Intel Xeon).", "r²SCAN relaxation in our DFT code, 124 runs (166 atoms): 164 to 922 s each on 16 vCPUs (AMD EPYC, Intel Xeon).", "HSE06 single point in our DFT code, 4 runs (166 atoms): 474 to 797 s each on 16 vCPUs (AMD EPYC, Intel Xeon)."]}